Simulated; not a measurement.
{"subject": "A step of wet etching: the Si–N bond of Si(NH₂)₂F–NHSiH₃, attacked in water by water, with 3 further water molecules", "context": "The cluster is a free molecule that stands for one site of silicon nitride, with no lattice to hold it. The etchant is met in rinses and every aqueous bath. Clusters and etchants are crossed systematically, so this needn't be a workable etch, and one step's rate isn't a film's etch rate.", "cluster_smiles": "N[Si:1](N)(F)[NH:2][SiH3]", "etchant_smiles": "[OH2:3]", "numbered_atoms": "1 is the centre, 2 leaves it, and 3 or an atom like it attacks. Protons on N, O, S and halogens are free to move, so the names are of the starting forms.", "total_charge": 0, "method": {"search": "A learned potential (OrbMol-v2), with a correction for the solvent that we fitted to DFT, searched at random for the complexes, intermediates and saddles, with protons passing directly or by way of the other molecules. It kept only paths on which the named etchant breaks the named bond, though a water may bind the centre too, and which leave the cluster's other bonds whole. So an attack by another of the molecules, on another bond or on a capping group may be faster. Most of that search ran on a quicker network that we taught to copy the potential, which then refined the lowest. All structures are closed shells, so no path by way of radicals, or of the solid's own electrons and holes, was searched.", "structures_and_vibrations": "B3LYP-D4 in PySCF, in a C-PCM continuum of water with SMD's radii (but at least 2 Å for metals), then converged the lowest candidates, followed each saddle downhill to both its ends by relaxations in short steps, and gave the vibrations, by differences of its forces. Its basis is def2-SVP on H to F, and def2-TZVP on heavier atoms without the main groups' f functions, with diffuse functions on N, chalcogens and halogens. Every structure, vibration and energy here is from DFT or beyond. ", "energies": "Final energies are single points by PySCF, in the def2-TZVPD basis with density fitting, in SMD's continuum of water at 25 °C, with SMD18's radii for Br and I and at least 2 Å for each metal. Elements past Kr have def2's scalar-relativistic core potentials, and there is no other relativity, no spin–orbit coupling and no counterpoise correction. The second continuum is C-PCM, with 1.2 times the van der Waals radii (1.32 Å for H, and at least 2.4 Å for metals) and no surface tensions. The values in a vacuum are on the same structures. There most ions with two or more negative charges don't bind their last electrons, which only the basis holds in. CCSD(T) is a composite estimate of its basis limit in a vacuum, with ωB97M-V's solvation energy added: Hartree–Fock in quadruple zeta, MP2's correlation extrapolated from triple and quadruple zeta (both by PySCF), and Psi4's DLPNO-CCSD(T) less its local MP2 in triple zeta, with its normal cut-offs, but for a tight one on pairs and looser ones on triples. The bases are jun-cc-pV(n+d)Z for H, B to F and Al to Cl, cc-pwCVnZ for the d block, and aug-cc-pwCVnZ less its highest diffuse shell for the heavier p block, with core potentials from Cu on. The d block's outer cores and the heavier p block's d shells are correlated, and other cores are frozen. On 14 small reactions of ours, the local approximation was 0.014 eV (0.6% of their mean size) from canonical CCSD(T) on average, and at most 0.04 eV (3%), and bound every complex a little too weakly.", "charges_and_bond_orders": "Charges, Wiberg's bond orders (both in intrinsic atomic orbitals) and frontier levels are ωB97M-V's in SMD. Atoms are numbered by their lines in that point's own structure, and angles are in degrees.", "free_energies": "A free energy adds to each method's energy the zero-point and thermal terms of a rigid rotor and harmonic oscillator, with Grimme's free-rotor entropy for soft modes, at 1 mol/L. Each state is the lowest arrangement that was found for it, with no symmetry number or entropy of conformers, so values are for one bond. Changes of conformer and of hydrogen bonds, the moves of protons away from an intermediate's centre or within the reactants' and products' complexes, and a metal's uptake of water are all taken to be fast.", "barriers_and_rates": "The barrier is the largest rise in free energy along the path, from the separate reactants, their complex, or any intermediate that is reached before that rise's top. B3LYP-D4, with estimated thermal terms, judges which minima off the path are so reached. But where such a minimum seemed deep enough to raise the barrier, and its way in lay within about 30 kJ/mol of that top, ωB97M-V at 25 °C settles it for all methods. Every method's barrier is along the path that is lowest by ωB97M-V, which needn't be its own lowest. Rates are Eyring's, with no tunnelling or recrossing. The continuum is that of pure water at 25 °C at every temperature, which is a rough stand-in for a hot or concentrated bath, and its own entropy is counted in the energy. Bringing molecules together costs a gas's entropy here, so a barrier from the separate reactants probably grows too fast with temperature, by roughly 15 kJ/mol in 100 K, and these rates give no reliable activation energy."}, "known_errors": "These calculations missed their check against measurements, in every method. On 31 measured rates of molecules in water, ωB97M-V's barriers are 13 kJ/mol (17%) off on average, which is over a hundredfold in rate. It orders 49 of 53 clearly different pairs of molecules' rates rightly, but its differences are about as far off as the measured ones are large. Against 19 etch rates of Si, Ge and their compounds, each taken as one site's barrier, it's 27 kJ/mol (30%) off, and orders only 16 of 21 clear pairs rightly, so it doesn't predict selectivities. Its 22 activation energies are 30 kJ/mol (51%) too low on average. No molecule tested an oxidation, fluoride's attack on Si, or any bond of Si or Ge but Si–O, and nothing tested HfO₂, ZrO₂, a low-k film or any III–V compound but AlN. For Si–N bonds, ωB97M-V's barriers are 38 kJ/mol (40%) too low on average against six etch rates of silicon nitride, and they wrongly make it faster than silica in dilute HF. In our own tests, three new searches in place of the one, with an earlier and less thorough way of following them up, moved 102 barriers by 4 kJ/mol (6%) on average, 13 of them by over 10, and by at most 26. Converging and vibrating the structures again in a triple-zeta basis on every atom moved 21 smaller cases' barriers by 1.2 kJ/mol (1.4%) on average, and by at most 4. The forces leave out the grid's response. Adding it, on a finer grid, moved 34 structures' free energies by 0.3 kJ/mol on average (0.4% of a typical barrier), and by at most 3.", "separate_reactants": {"about": "The zero of every level is the cluster alone at 1 mol/L, and the etchant together with its waters at 13.8 mol/L, which is pure water's 55.3 shared among such clusters, each in the continuum.", "cluster": {"centre": "Si2", "centre's_charge": 1.85, "centre's_neighbours": [{"atoms": "Si2–N5", "group": "NH(Si), which leaves", "length_ang": 1.715, "bond_order": 0.76, "charge": -1.21, "hydrogen_bonds_accepted": 0}, {"atoms": "Si2–N1", "group": "NH₂", "length_ang": 1.704, "bond_order": 0.82, "charge": -1.06, "hydrogen_bonds_accepted": 0, "angle_from_the_leaving_atom": 121}, {"atoms": "Si2–N3", "group": "NH₂", "length_ang": 1.691, "bond_order": 0.86, "charge": -1.05, "hydrogen_bonds_accepted": 0, "angle_from_the_leaving_atom": 106}, {"atoms": "Si2–F4", "group": "F", "length_ang": 1.635, "bond_order": 0.59, "charge": -0.6, "hydrogen_bonds_accepted": 0, "angle_from_the_leaving_atom": 104}], "highest_filled_eV": -9.524, "lowest_empty_eV": 0.815}, "etchant_with_its_waters": {"molecules": "4 H₂O", "highest_filled_eV": -11.552}}, "mechanism": "associative: the centre takes a new group, and the bond breaks afterwards", "lowest_path_found": [{"point": "the reactants' complex", "molecules": "Si₂H₈N₃F + 4 H₂O", "free_energy_at_25_C_kJ_per_mol": {"ωB97M-V": 17.6, "PBE0-D3(BJ)": 10.8, "r²SCAN-D4": 11.3, "LC-ωPBE-D3(BJ)": 18.1, "CCSD(T)": 20.3, "ωB97M-V in C-PCM": 20.4}, "energy_without_thermal_terms_by_ωB97M-V_kJ_per_mol": -35.1, "centre": "Si2", "centre's_charge": 1.86, "centre's_neighbours": [{"atoms": "Si2–N5", "group": "NH(Si), which leaves", "length_ang": 1.696, "bond_order": 0.82, "charge": -1.21, "hydrogen_bonds_accepted": 0}, {"atoms": "Si2–N1", "group": "NH₂", "length_ang": 1.716, "bond_order": 0.8, "charge": -1.02, "hydrogen_bonds_accepted": 1, "angle_from_the_leaving_atom": 113}, {"atoms": "Si2–N3", "group": "NH₂", "length_ang": 1.715, "bond_order": 0.8, "charge": -1.03, "hydrogen_bonds_accepted": 1, "angle_from_the_leaving_atom": 114}, {"atoms": "Si2–F4", "group": "F", "length_ang": 1.637, "bond_order": 0.59, "charge": -0.59, "hydrogen_bonds_accepted": 0, "angle_from_the_leaving_atom": 103}]}, {"point": "saddle 1", "what": "Between the two ends of its descents, Si2–O7 forms.", "unstable_mode_per_cm": "96i", "that_mode_mostly_changes": ["Si2–O7"], "free_energy_at_25_C_kJ_per_mol": {"ωB97M-V": 41.8, "PBE0-D3(BJ)": 39.8, "r²SCAN-D4": 35.7, "LC-ωPBE-D3(BJ)": 44.0, "CCSD(T)": 47.5, "ωB97M-V in C-PCM": 45.6}, "energy_without_thermal_terms_by_ωB97M-V_kJ_per_mol": -17.9, "centre": "Si2", "centre's_charge": 1.83, "centre's_neighbours": [{"atoms": "Si2–N5", "group": "NH(Si), which leaves", "length_ang": 1.72, "bond_order": 0.77, "charge": -1.19, "hydrogen_bonds_accepted": 0}, {"atoms": "Si2–N1", "group": "NH₂", "length_ang": 1.737, "bond_order": 0.76, "charge": -1.01, "hydrogen_bonds_accepted": 1, "angle_from_the_leaving_atom": 119}, {"atoms": "Si2–N3", "group": "NH₂", "length_ang": 1.732, "bond_order": 0.77, "charge": -1.01, "hydrogen_bonds_accepted": 1, "angle_from_the_leaving_atom": 119}, {"atoms": "Si2–F4", "group": "F", "length_ang": 1.658, "bond_order": 0.55, "charge": -0.61, "hydrogen_bonds_accepted": 0, "angle_from_the_leaving_atom": 98}, {"atoms": "Si2–O7", "group": "OH₂", "length_ang": 2.427, "bond_order": 0.17, "charge": -0.77, "hydrogen_bonds_accepted": 0, "angle_from_the_leaving_atom": 82}]}, {"point": "intermediate 1", "what": "an adduct", "molecules": "Si₂H₁₀N₃OF + 3 H₂O", "free_energy_at_25_C_kJ_per_mol": {"ωB97M-V": 40.2, "PBE0-D3(BJ)": 36.6, "r²SCAN-D4": 31.4, "LC-ωPBE-D3(BJ)": 40.1, "CCSD(T)": 46.3, "ωB97M-V in C-PCM": 45.2}, "energy_without_thermal_terms_by_ωB97M-V_kJ_per_mol": -24.8, "centre": "Si2", "centre's_charge": 1.8, "centre's_neighbours": [{"atoms": "Si2–N5", "group": "NH(Si), which leaves", "length_ang": 1.732, "bond_order": 0.76, "charge": -1.19, "hydrogen_bonds_accepted": 0}, {"atoms": "Si2–N1", "group": "NH₂", "length_ang": 1.75, "bond_order": 0.74, "charge": -1.0, "hydrogen_bonds_accepted": 1, "angle_from_the_leaving_atom": 120}, {"atoms": "Si2–N3", "group": "NH₂", "length_ang": 1.746, "bond_order": 0.75, "charge": -1.01, "hydrogen_bonds_accepted": 1, "angle_from_the_leaving_atom": 121}, {"atoms": "Si2–F4", "group": "F", "length_ang": 1.699, "bond_order": 0.5, "charge": -0.64, "hydrogen_bonds_accepted": 0, "angle_from_the_leaving_atom": 94}, {"atoms": "Si2–O7", "group": "OH₂", "length_ang": 2.038, "bond_order": 0.32, "charge": -0.72, "hydrogen_bonds_accepted": 0, "angle_from_the_leaving_atom": 87}]}, {"point": "saddle 2", "what": "Between the two ends of its descents, H20 moves from O7 to O8, H21 moves from O8 to O9 and H24 moves from O9 to N3.", "unstable_mode_per_cm": "549i", "that_mode_mostly_changes": ["O9–H21", "O8–H21"], "free_energy_at_25_C_kJ_per_mol": {"ωB97M-V": 64.3, "PBE0-D3(BJ)": 51.1, "r²SCAN-D4": 40.4, "LC-ωPBE-D3(BJ)": 58.6, "CCSD(T)": 74.7, "ωB97M-V in C-PCM": 69.1}, "energy_without_thermal_terms_by_ωB97M-V_kJ_per_mol": 4.3, "centre": "Si2", "centre's_charge": 1.79, "centre's_neighbours": [{"atoms": "Si2–N5", "group": "NH(Si), which leaves", "length_ang": 1.746, "bond_order": 0.74, "charge": -1.18, "hydrogen_bonds_accepted": 0}, {"atoms": "Si2–N1", "group": "NH₂", "length_ang": 1.768, "bond_order": 0.71, "charge": -1.0, "hydrogen_bonds_accepted": 1, "angle_from_the_leaving_atom": 121}, {"atoms": "Si2–N3", "group": "NH₂", "length_ang": 1.773, "bond_order": 0.7, "charge": -0.99, "hydrogen_bonds_accepted": 1, "angle_from_the_leaving_atom": 121}, {"atoms": "Si2–F4", "group": "F", "length_ang": 1.758, "bond_order": 0.44, "charge": -0.66, "hydrogen_bonds_accepted": 0, "angle_from_the_leaving_atom": 89}, {"atoms": "Si2–O7", "group": "OH", "length_ang": 1.825, "bond_order": 0.49, "charge": -0.86, "hydrogen_bonds_accepted": 1, "angle_from_the_leaving_atom": 93}], "other_changing_bonds": [{"atoms": "O7–H20", "length_ang": 1.417, "bond_order": 0.26}, {"atoms": "O8–H20", "length_ang": 1.072, "bond_order": 0.58}, {"atoms": "O8–H21", "length_ang": 1.146, "bond_order": 0.49}, {"atoms": "O9–H21", "length_ang": 1.291, "bond_order": 0.35}, {"atoms": "O9–H24", "length_ang": 1.027, "bond_order": 0.67}]}, {"point": "intermediate 2", "what": "an adduct", "molecules": "Si₂H₁₀N₃OF + 3 H₂O", "free_energy_at_25_C_kJ_per_mol": {"ωB97M-V": -25.5, "PBE0-D3(BJ)": -26.2, "r²SCAN-D4": -31.9, "LC-ωPBE-D3(BJ)": -27.1, "CCSD(T)": -24.4, "ωB97M-V in C-PCM": -21.1}, "energy_without_thermal_terms_by_ωB97M-V_kJ_per_mol": -91.8, "centre": "Si2", "centre's_charge": 1.81, "centre's_neighbours": [{"atoms": "Si2–N5", "group": "NH(Si), which leaves", "length_ang": 1.734, "bond_order": 0.76, "charge": -1.19, "hydrogen_bonds_accepted": 0}, {"atoms": "Si2–N1", "group": "NH₃", "length_ang": 1.979, "bond_order": 0.43, "charge": -0.77, "hydrogen_bonds_accepted": 0, "angle_from_the_leaving_atom": 91}, {"atoms": "Si2–N3", "group": "NH₂", "length_ang": 1.75, "bond_order": 0.73, "charge": -1.01, "hydrogen_bonds_accepted": 1, "angle_from_the_leaving_atom": 124}, {"atoms": "Si2–F4", "group": "F", "length_ang": 1.724, "bond_order": 0.48, "charge": -0.64, "hydrogen_bonds_accepted": 0, "angle_from_the_leaving_atom": 91}, {"atoms": "Si2–O7", "group": "OH", "length_ang": 1.689, "bond_order": 0.67, "charge": -0.89, "hydrogen_bonds_accepted": 1, "angle_from_the_leaving_atom": 119}]}, {"point": "saddle 3", "what": "Between the two ends of its descents, H26 moves from O10 to N5.", "unstable_mode_per_cm": "893i", "that_mode_mostly_changes": ["O10–H26", "N5–H26"], "free_energy_at_25_C_kJ_per_mol": {"ωB97M-V": 29.8, "PBE0-D3(BJ)": 20.4, "r²SCAN-D4": 10.0, "LC-ωPBE-D3(BJ)": 23.0, "CCSD(T)": 34.1, "ωB97M-V in C-PCM": 33.4}, "energy_without_thermal_terms_by_ωB97M-V_kJ_per_mol": -24.0, "centre": "Si2", "centre's_charge": 1.81, "centre's_neighbours": [{"atoms": "Si2–N5", "group": "NH₂(Si), which leaves", "length_ang": 1.887, "bond_order": 0.54, "charge": -1.04, "hydrogen_bonds_accepted": 0}, {"atoms": "Si2–N1", "group": "NH₃", "length_ang": 1.989, "bond_order": 0.42, "charge": -0.76, "hydrogen_bonds_accepted": 0, "angle_from_the_leaving_atom": 175}, {"atoms": "Si2–N3", "group": "NH₂", "length_ang": 1.707, "bond_order": 0.85, "charge": -1.04, "hydrogen_bonds_accepted": 0, "angle_from_the_leaving_atom": 94}, {"atoms": "Si2–F4", "group": "F", "length_ang": 1.66, "bond_order": 0.54, "charge": -0.61, "hydrogen_bonds_accepted": 0, "angle_from_the_leaving_atom": 90}, {"atoms": "Si2–O8", "group": "OH", "length_ang": 1.661, "bond_order": 0.74, "charge": -0.95, "hydrogen_bonds_accepted": 0, "angle_from_the_leaving_atom": 95}], "other_changing_bonds": [{"atoms": "N5–H26", "length_ang": 1.227, "bond_order": 0.49}, {"atoms": "O10–H26", "length_ang": 1.297, "bond_order": 0.36}]}, {"point": "intermediate 3", "what": "an adduct", "molecules": "Si₂H₁₁N₃OF⁺ + OH⁻ + 2 H₂O", "free_energy_at_25_C_kJ_per_mol": {"ωB97M-V": 27.3, "PBE0-D3(BJ)": 21.2, "r²SCAN-D4": 10.6, "LC-ωPBE-D3(BJ)": 21.9, "CCSD(T)": 33.3, "ωB97M-V in C-PCM": 33.1}, "energy_without_thermal_terms_by_ωB97M-V_kJ_per_mol": -35.3, "centre": "Si2", "centre's_charge": 1.82, "centre's_neighbours": [{"atoms": "Si2–N5", "group": "NH₂(Si), which leaves", "length_ang": 1.956, "bond_order": 0.46, "charge": -0.95, "hydrogen_bonds_accepted": 0}, {"atoms": "Si2–N1", "group": "NH₃", "length_ang": 1.964, "bond_order": 0.44, "charge": -0.76, "hydrogen_bonds_accepted": 0, "angle_from_the_leaving_atom": 173}, {"atoms": "Si2–N3", "group": "NH₂", "length_ang": 1.709, "bond_order": 0.83, "charge": -1.04, "hydrogen_bonds_accepted": 0, "angle_from_the_leaving_atom": 91}, {"atoms": "Si2–F4", "group": "F", "length_ang": 1.652, "bond_order": 0.56, "charge": -0.61, "hydrogen_bonds_accepted": 0, "angle_from_the_leaving_atom": 88}, {"atoms": "Si2–O8", "group": "OH", "length_ang": 1.631, "bond_order": 0.8, "charge": -0.97, "hydrogen_bonds_accepted": 0, "angle_from_the_leaving_atom": 95}]}, {"point": "saddle 4", "what": "Between the two ends of its descents, H21 moves from O8 to O7.", "unstable_mode_per_cm": "770i", "that_mode_mostly_changes": ["O7–H21", "O8–H21"], "free_energy_at_25_C_kJ_per_mol": {"ωB97M-V": 22.5, "PBE0-D3(BJ)": 16.3, "r²SCAN-D4": 4.6, "LC-ωPBE-D3(BJ)": 17.6, "CCSD(T)": 29.0, "ωB97M-V in C-PCM": 29.4}, "energy_without_thermal_terms_by_ωB97M-V_kJ_per_mol": -31.9, "note": "By ωB97M-V, with the thermal terms, it lies under a neighbouring minimum, and so is no barrier from that side.", "centre": "Si2", "centre's_charge": 1.81, "centre's_neighbours": [{"atoms": "Si2–N5", "group": "NH₂(Si), which leaves", "length_ang": 1.982, "bond_order": 0.43, "charge": -0.94, "hydrogen_bonds_accepted": 0}, {"atoms": "Si2–N1", "group": "NH₃", "length_ang": 1.978, "bond_order": 0.43, "charge": -0.76, "hydrogen_bonds_accepted": 0, "angle_from_the_leaving_atom": 171}, {"atoms": "Si2–N3", "group": "NH₂", "length_ang": 1.717, "bond_order": 0.81, "charge": -1.05, "hydrogen_bonds_accepted": 0, "angle_from_the_leaving_atom": 90}, {"atoms": "Si2–F4", "group": "F", "length_ang": 1.658, "bond_order": 0.55, "charge": -0.62, "hydrogen_bonds_accepted": 0, "angle_from_the_leaving_atom": 87}, {"atoms": "Si2–O8", "group": "OH", "length_ang": 1.609, "bond_order": 0.88, "charge": -1.04, "hydrogen_bonds_accepted": 0, "angle_from_the_leaving_atom": 96}], "other_changing_bonds": [{"atoms": "O7–H21", "length_ang": 1.233, "bond_order": 0.41}, {"atoms": "O8–H21", "length_ang": 1.188, "bond_order": 0.44}]}, {"point": "intermediate 4", "what": "an adduct", "molecules": "Si₂H₁₀N₃OF + 3 H₂O", "free_energy_at_25_C_kJ_per_mol": {"ωB97M-V": 6.0, "PBE0-D3(BJ)": 3.8, "r²SCAN-D4": -4.7, "LC-ωPBE-D3(BJ)": 1.7, "CCSD(T)": 9.2, "ωB97M-V in C-PCM": 14.6}, "energy_without_thermal_terms_by_ωB97M-V_kJ_per_mol": -51.3, "centre": "Si2", "centre's_charge": 1.8, "centre's_neighbours": [{"atoms": "Si2–N5", "group": "NH₂(Si), which leaves", "length_ang": 1.997, "bond_order": 0.41, "charge": -0.94, "hydrogen_bonds_accepted": 0}, {"atoms": "Si2–N1", "group": "NH₃", "length_ang": 1.987, "bond_order": 0.42, "charge": -0.76, "hydrogen_bonds_accepted": 0, "angle_from_the_leaving_atom": 172}, {"atoms": "Si2–N3", "group": "NH₂", "length_ang": 1.714, "bond_order": 0.83, "charge": -1.05, "hydrogen_bonds_accepted": 0, "angle_from_the_leaving_atom": 90}, {"atoms": "Si2–F4", "group": "F", "length_ang": 1.66, "bond_order": 0.55, "charge": -0.62, "hydrogen_bonds_accepted": 0, "angle_from_the_leaving_atom": 87}, {"atoms": "Si2–O7", "group": "O", "length_ang": 1.599, "bond_order": 0.89, "charge": -1.08, "hydrogen_bonds_accepted": 2, "angle_from_the_leaving_atom": 93}]}, {"point": "saddle 5", "what": "Between the two ends of its descents, Si2–N5 breaks.", "unstable_mode_per_cm": "12i", "that_mode_mostly_changes": ["Si2–N5"], "free_energy_at_25_C_kJ_per_mol": {"ωB97M-V": 20.4, "PBE0-D3(BJ)": 21.3, "r²SCAN-D4": 10.7, "LC-ωPBE-D3(BJ)": 22.1, "CCSD(T)": 25.6, "ωB97M-V in C-PCM": 28.1}, "energy_without_thermal_terms_by_ωB97M-V_kJ_per_mol": -35.1, "centre": "Si2", "centre's_charge": 1.83, "centre's_neighbours": [{"atoms": "Si2–N5", "group": "NH₂(Si), which leaves", "length_ang": 2.582, "bond_order": 0.16, "charge": -0.98, "hydrogen_bonds_accepted": 0}, {"atoms": "Si2–N1", "group": "NH₃", "length_ang": 1.887, "bond_order": 0.5, "charge": -0.78, "hydrogen_bonds_accepted": 0, "angle_from_the_leaving_atom": 170}, {"atoms": "Si2–N3", "group": "NH₂", "length_ang": 1.701, "bond_order": 0.83, "charge": -1.05, "hydrogen_bonds_accepted": 0, "angle_from_the_leaving_atom": 81}, {"atoms": "Si2–F4", "group": "F", "length_ang": 1.635, "bond_order": 0.58, "charge": -0.59, "hydrogen_bonds_accepted": 0, "angle_from_the_leaving_atom": 79}, {"atoms": "Si2–O8", "group": "O", "length_ang": 1.575, "bond_order": 1.01, "charge": -1.08, "hydrogen_bonds_accepted": 2, "angle_from_the_leaving_atom": 87}]}, {"point": "the products' complex", "molecules": "SiH₇N₂O₂F + SiH₅N + 2 H₂O", "free_energy_at_25_C_kJ_per_mol": {"ωB97M-V": -58.1, "PBE0-D3(BJ)": -57.6, "r²SCAN-D4": -67.1, "LC-ωPBE-D3(BJ)": -59.7, "CCSD(T)": -55.2, "ωB97M-V in C-PCM": -49.4}, "energy_without_thermal_terms_by_ωB97M-V_kJ_per_mol": -122.5, "centre": "Si2", "centre's_charge": 1.86, "centre's_neighbours": [{"atoms": "Si2–N5", "group": "NH₂(Si), which leaves", "length_ang": 3.906, "bond_order": 0, "charge": -1.0, "hydrogen_bonds_accepted": 1}, {"atoms": "Si2–N1", "group": "NH₂", "length_ang": 1.739, "bond_order": 0.75, "charge": -1.03, "hydrogen_bonds_accepted": 1}, {"atoms": "Si2–N3", "group": "NH₃", "length_ang": 1.988, "bond_order": 0.41, "charge": -0.77, "hydrogen_bonds_accepted": 0}, {"atoms": "Si2–F4", "group": "F", "length_ang": 1.709, "bond_order": 0.51, "charge": -0.65, "hydrogen_bonds_accepted": 0}, {"atoms": "Si2–O7", "group": "OH", "length_ang": 1.678, "bond_order": 0.7, "charge": -0.93, "hydrogen_bonds_accepted": 0}, {"atoms": "Si2–O9", "group": "OH", "length_ang": 1.67, "bond_order": 0.7, "charge": -0.91, "hydrogen_bonds_accepted": 1}]}], "barrier": {"at_25_C_kJ_per_mol": {"ωB97M-V": 64.3, "PBE0-D3(BJ)": 51.1, "r²SCAN-D4": 42.6, "LC-ωPBE-D3(BJ)": 58.6, "CCSD(T)": 74.7, "ωB97M-V in C-PCM": 69.1}, "range_over_the_methods_kJ_per_mol": 32.1, "that_range_as_percent_of_ωB97M-V's_barrier": 50, "by_ωB97M-V_it_runs": "from the separate reactants to saddle 2", "its_parts_by_ωB97M-V_kJ_per_mol": {"energy_in_a_vacuum": 8.7, "the_continuum": -4.4, "zero_point_energy": 6.4, "thermal_enthalpy": -9.0, "minus_T_times_entropy": 62.6}, "the_same_rise_by_the_structures'_B3LYP-D4_kJ_per_mol": 63.0}, "rates": [{"celsius": 25, "barrier_by_ωB97M-V_kJ_per_mol": 64.3, "log10_of_the_rate_per_second_in_pure_water": {"ωB97M-V": 1.5, "PBE0-D3(BJ)": 3.8, "r²SCAN-D4": 5.3, "LC-ωPBE-D3(BJ)": 2.5, "CCSD(T)": -0.3, "ωB97M-V in C-PCM": 0.7}}, {"celsius": 80, "barrier_by_ωB97M-V_kJ_per_mol": 76.0, "log10_of_the_rate_per_second_in_pure_water": {"ωB97M-V": 1.6, "PBE0-D3(BJ)": 3.6, "r²SCAN-D4": 5.2, "LC-ωPBE-D3(BJ)": 2.5, "CCSD(T)": 0.1, "ωB97M-V in C-PCM": 0.9}}, {"celsius": 160, "barrier_by_ωB97M-V_kJ_per_mol": 93.3, "log10_of_the_rate_per_second_in_pure_water": {"ωB97M-V": 1.7, "PBE0-D3(BJ)": 3.3, "r²SCAN-D4": 4.6, "LC-ωPBE-D3(BJ)": 2.4, "CCSD(T)": 0.4, "ωB97M-V in C-PCM": 1.1}}], "another_path": {"mechanism": "associative: the centre takes a new group, and the bond breaks afterwards", "points": ["the reactants' complex", "saddle 1", "intermediate 1", "saddle 2", "intermediate 2", {"point": "saddle 6", "what": "Between the two ends of its descents, H15 moves from O8 to N5 and H26 moves from O7 to O8.", "unstable_mode_per_cm": "712i", "that_mode_mostly_changes": ["O8–H15", "N5–H15"], "free_energy_at_25_C_kJ_per_mol": {"ωB97M-V": 32.6, "PBE0-D3(BJ)": 23.9, "r²SCAN-D4": 13.3, "LC-ωPBE-D3(BJ)": 26.0, "CCSD(T)": 35.0, "ωB97M-V in C-PCM": 40.0}, "energy_without_thermal_terms_by_ωB97M-V_kJ_per_mol": -24.0, "centre": "Si2", "centre's_charge": 1.81, "centre's_neighbours": [{"atoms": "Si2–N5", "group": "NH₂(Si), which leaves", "length_ang": 1.907, "bond_order": 0.52, "charge": -1.02, "hydrogen_bonds_accepted": 0}, {"atoms": "Si2–N1", "group": "NH₃", "length_ang": 1.976, "bond_order": 0.44, "charge": -0.76, "hydrogen_bonds_accepted": 0, "angle_from_the_leaving_atom": 176}, {"atoms": "Si2–N3", "group": "NH₂", "length_ang": 1.704, "bond_order": 0.86, "charge": -1.04, "hydrogen_bonds_accepted": 0, "angle_from_the_leaving_atom": 93}, {"atoms": "Si2–F4", "group": "F", "length_ang": 1.656, "bond_order": 0.55, "charge": -0.6, "hydrogen_bonds_accepted": 0, "angle_from_the_leaving_atom": 90}, {"atoms": "Si2–O7", "group": "OH", "length_ang": 1.664, "bond_order": 0.72, "charge": -0.91, "hydrogen_bonds_accepted": 1, "angle_from_the_leaving_atom": 94}], "other_changing_bonds": [{"atoms": "N5–H15", "length_ang": 1.203, "bond_order": 0.52}, {"atoms": "O8–H15", "length_ang": 1.328, "bond_order": 0.33}]}, "intermediate 4", "saddle 5", "the products' complex"], "barrier_at_25_C_kJ_per_mol": {"ωB97M-V": 64.3, "PBE0-D3(BJ)": 51.1, "r²SCAN-D4": 45.2, "LC-ωPBE-D3(BJ)": 58.6, "CCSD(T)": 74.7, "ωB97M-V in C-PCM": 69.1}}, "net_reaction": {"about": "That bond's reaction with the neutral reagent, between separate molecules in the continuum with no explicit water, each at 1 mol/L but for water, which is pure. Against eight measured equilibria, ωB97M-V's net reactions are 28 kJ/mol (109%) too favourable for the four in which HF replaces a borate's OH, and 6 (47%) off on average for the rest.", "smiles": "N[Si](N)(F)N[SiH3] + O >> N[SiH3] + N[Si](N)(O)F", "free_energy_at_25_C_kJ_per_mol": {"ωB97M-V": -39.7, "PBE0-D3(BJ)": -36.4, "r²SCAN-D4": -41.8, "LC-ωPBE-D3(BJ)": -35.8, "CCSD(T)": -38.2, "ωB97M-V in C-PCM": -43.9}, "energy_without_thermal_terms_by_ωB97M-V_kJ_per_mol": -24.5}, "other_saddles_or_held_points": {"about": "These are the structures' own B3LYP-D4 energies, with no thermal terms, above the reactants' complex. None is on the paths above.", "list": [{"between": ["an adduct", "an adduct"], "is_a_saddle": true, "energy_kJ_per_mol": -16.1, "changing_bonds_ang": ["N–H 1.18", "O–H 1.37"]}, {"between": ["an adduct", "an adduct"], "is_a_saddle": true, "energy_kJ_per_mol": -7.2, "changing_bonds_ang": ["N–H 1.29", "O–H 1.23"]}, {"between": ["intermediate 2", "an adduct"], "is_a_saddle": true, "energy_kJ_per_mol": 2.6, "changing_bonds_ang": ["N–H 1.09", "O–H 1.21", "O–H 1.56", "O–H 1.21"]}, {"between": ["the products' complex", "an adduct"], "is_a_saddle": true, "energy_kJ_per_mol": 4.6, "changing_bonds_ang": ["Si–N 2.61"]}, {"between": ["the products' complex", "an adduct"], "is_a_saddle": true, "energy_kJ_per_mol": 6.5, "changing_bonds_ang": ["Si–N 2.46"]}, {"between": ["an adduct", "an adduct"], "is_a_saddle": true, "energy_kJ_per_mol": 35.7, "changing_bonds_ang": ["Si–O 2.90"]}, {"between": ["intermediate 2", "an adduct"], "is_a_saddle": true, "energy_kJ_per_mol": 38.3, "changing_bonds_ang": ["Si–O 2.81", "O–H 1.90"]}, {"between": ["intermediate 1", "an adduct"], "is_a_saddle": true, "energy_kJ_per_mol": 55.9, "changing_bonds_ang": ["O–H 1.18", "O–H 1.06", "O–H 1.46", "O–H 1.25"]}, {"between": ["the reactants' complex", "intermediate 2"], "is_a_saddle": true, "energy_kJ_per_mol": 65.1, "changing_bonds_ang": ["Si–O 1.86", "N–H 1.56", "O–H 1.06", "O–H 1.31", "O–H 1.13", "O–H 1.05", "O–H 1.46"]}]}, "starts_in_the_search": 10213, "doubts": ["Some of these results are doubtful; see the notes after them."], "series": ["Si–NHSiH₃, with NH₂ or F on the centre, in which what changes is the number of F groups on the centre", "Si(NH₂)₂F–NHSiH₃ with each etchant"], "structures_ang": {"the separate cluster": ["N 1.978 -0.869 -0.623", "Si 0.960 0.347 0.002", "N 0.680 -0.005 1.632", "F 1.819 1.703 -0.305", "N -0.572 0.676 -0.695", "Si -2.114 -0.007 -0.296", "H 1.685 -1.843 -0.571", "H 2.507 -0.700 -1.476", "H 1.382 -0.459 2.212", "H -0.009 0.494 2.191", "H -0.570 1.290 -1.511", "H -3.070 0.368 -1.366", "H -2.635 0.493 1.004", "H -2.042 -1.488 -0.196"], "the reactants' complex": ["N -2.130 -0.803 -0.556", "Si -1.495 0.048 0.793", "N -0.667 -1.107 1.754", "F -2.696 0.746 1.658", "N -0.537 1.373 0.340", "Si -0.606 3.027 0.856", "O 3.283 -0.224 0.104", "O 1.440 -2.246 0.160", "O 1.554 0.895 -1.815", "O 0.092 -1.474 -2.192", "H -2.757 -0.283 -1.172", "H -2.534 -1.725 -0.379", "H -1.181 -1.946 2.030", "H -0.164 -0.747 2.566", "H 0.179 1.191 -0.379", "H -1.802 3.742 0.337", "H 0.609 3.705 0.344", "H -0.641 3.126 2.337", "H 2.654 -0.985 0.201", "H 3.224 0.258 0.942", "H 0.732 -1.882 0.748", "H 1.062 -2.130 -0.739", "H 2.224 0.580 -1.169", "H 1.078 0.079 -2.080", "H -0.745 -1.263 -1.699", "H -0.176 -1.954 -2.989"], "saddle 1": ["N -0.604 -0.537 -1.162", "Si -0.422 -0.510 0.565", "N -0.011 1.030 1.243", "F -2.033 -0.558 0.952", "N 0.070 -1.941 1.382", "Si -0.925 -3.064 2.245", "O 1.943 -0.391 0.035", "O 2.479 1.812 -1.457", "O 0.188 3.062 -0.695", "O -1.612 1.772 -2.386", "H 0.243 -0.687 -1.707", "H -1.303 -1.214 -1.474", "H 0.928 1.112 1.631", "H -0.679 1.358 1.942", "H 1.066 -2.151 1.389", "H -1.990 -3.648 1.388", "H -1.599 -2.454 3.422", "H -0.044 -4.159 2.723", "H 2.268 -1.167 -0.447", "H 2.176 0.388 -0.540", "H 1.656 2.337 -1.266", "H 2.448 1.629 -2.408", "H -0.482 2.778 -1.358", "H 0.077 2.384 0.027", "H -1.302 0.940 -1.926", "H -2.537 1.877 -2.117"], "intermediate 1": ["N -0.631 -0.577 -1.174", "Si -0.238 -0.523 0.530", "N 0.024 1.044 1.255", "F -1.871 -0.608 0.993", "N 0.194 -1.973 1.372", "Si -0.878 -3.024 2.221", "O 1.721 -0.377 -0.010", "O 2.396 1.764 -1.350", "O 0.162 3.104 -0.644", "O -1.460 1.768 -2.447", "H 0.104 -0.876 -1.814", "H -1.471 -1.121 -1.376", "H 0.945 1.207 1.660", "H -0.682 1.305 1.942", "H 1.177 -2.235 1.409", "H -1.954 -3.577 1.357", "H -1.544 -2.381 3.386", "H -0.068 -4.161 2.733", "H 2.086 -1.153 -0.466", "H 1.994 0.431 -0.559", "H 1.608 2.351 -1.183", "H 2.409 1.615 -2.308", "H -0.469 2.802 -1.338", "H 0.048 2.416 0.070", "H -1.188 0.932 -1.965", "H -2.413 1.847 -2.294"], "saddle 2": ["N -0.968 -0.649 -1.035", "Si -0.124 -0.475 0.508", "N 0.349 1.157 1.014", "F -1.685 -0.252 1.285", "N 0.164 -1.862 1.528", "Si -0.917 -2.534 2.686", "O 1.504 -0.622 -0.303", "O 2.189 1.126 -1.934", "O 0.544 2.733 -1.160", "O -1.599 1.675 -2.381", "H -0.459 -1.139 -1.770", "H -1.901 -1.054 -0.962", "H 1.327 1.242 1.293", "H -0.227 1.546 1.759", "H 1.072 -2.316 1.453", "H -2.208 -2.996 2.107", "H -1.249 -1.623 3.815", "H -0.247 -3.729 3.274", "H 1.680 -1.498 -0.674", "H 1.944 0.341 -1.246", "H 1.460 1.959 -1.639", "H 3.095 1.418 -1.741", "H -0.275 2.511 -1.682", "H 0.394 2.228 -0.277", "H -2.456 1.986 -2.052", "H -1.405 0.828 -1.866"], "intermediate 2": ["N -1.316 -0.286 0.516", "Si 0.434 -0.682 -0.319", "N 0.040 0.434 -1.608", "F 1.993 -0.975 -0.994", "N 0.058 -2.374 -0.363", "Si 1.076 -3.636 -0.957", "O 1.109 -0.029 1.084", "O 0.533 3.028 -0.711", "O -1.521 2.664 1.041", "O 0.019 1.539 3.114", "H -1.407 -0.743 1.428", "H -1.462 0.723 0.681", "H -0.941 0.556 -1.859", "H 0.583 0.319 -2.462", "H -0.847 -2.685 -0.014", "H 2.348 -3.779 -0.201", "H 0.319 -4.909 -0.810", "H 1.430 -3.485 -2.392", "H -2.107 -0.609 -0.051", "H 2.077 -0.019 1.080", "H 0.394 3.626 -1.461", "H 0.413 2.106 -1.085", "H -0.833 2.944 0.386", "H -2.256 3.286 0.944", "H 0.454 0.939 2.469", "H -0.592 2.049 2.544"], "saddle 3": ["N -0.651 0.943 -3.236", "Si -0.148 0.217 -1.454", "N 1.218 1.240 -1.466", "F -0.094 -1.253 -2.225", "N 0.326 -0.608 0.176", "Si 1.236 -2.119 0.187", "O 1.409 1.258 2.284", "O -1.681 0.634 -0.968", "O -0.897 0.473 3.562", "O -1.873 -0.634 1.387", "H -1.495 0.482 -3.588", "H 0.075 0.810 -3.946", "H 1.898 1.265 -0.713", "H 1.422 1.929 -2.185", "H 0.597 1.020 2.799", "H 0.329 -3.239 -0.148", "H 2.372 -2.086 -0.764", "H 1.767 -2.320 1.558", "H -0.861 1.946 -3.207", "H 1.283 2.185 2.035", "H -1.950 0.245 -0.095", "H 0.800 0.077 0.789", "H -1.324 -0.017 2.791", "H -0.727 -0.203 4.235", "H -2.307 -1.500 1.399", "H -0.724 -0.747 0.796"], "intermediate 3": ["N -0.267 1.330 -2.883", "Si 0.149 0.530 -1.138", "N 0.910 -0.785 -1.921", "F 1.011 1.907 -0.837", "N 0.742 -0.125 0.607", "Si 2.492 -0.393 0.919", "O -2.349 -0.149 1.499", "O -1.426 0.641 -0.731", "O -0.676 1.488 2.616", "O -1.016 -2.361 1.305", "H -0.905 0.749 -3.437", "H 0.560 1.504 -3.463", "H 0.866 -0.935 -2.926", "H 1.190 -1.636 -1.441", "H -3.312 -0.084 1.568", "H 2.842 -1.712 0.354", "H 3.273 0.685 0.285", "H 2.693 -0.390 2.385", "H -0.733 2.235 -2.762", "H -1.650 -1.572 1.398", "H -1.816 0.316 0.175", "H 0.373 0.540 1.318", "H -0.457 1.171 3.505", "H -1.417 0.879 2.287", "H -1.304 -2.828 0.507", "H 0.225 -1.006 0.813"], "saddle 4": ["N -0.256 1.347 -2.905", "Si 0.124 0.538 -1.140", "N 0.917 -0.768 -1.922", "F 1.007 1.909 -0.840", "N 0.763 -0.125 0.616", "Si 2.516 -0.389 0.891", "O -2.375 -0.105 1.387", "O -1.426 0.628 -0.716", "O -0.684 1.474 2.686", "O -1.019 -2.375 1.390", "H -0.890 0.770 -3.467", "H 0.578 1.519 -3.475", "H 0.851 -0.925 -2.924", "H 1.159 -1.631 -1.442", "H -3.337 -0.004 1.366", "H 2.856 -1.716 0.337", "H 3.286 0.680 0.229", "H 2.759 -0.369 2.352", "H -0.720 2.252 -2.785", "H -1.660 -1.605 1.409", "H -1.908 0.268 0.309", "H 0.402 0.541 1.324", "H -0.484 1.091 3.552", "H -1.418 0.906 2.311", "H -1.287 -2.909 0.628", "H 0.249 -1.003 0.829"], "intermediate 4": ["N -1.198 1.374 -2.036", "Si -0.612 -0.084 -0.820", "N -2.192 -0.164 -0.161", "F -0.354 -0.972 -2.199", "N -0.090 -1.722 0.197", "Si 1.683 -2.007 0.182", "O 0.644 0.742 -0.273", "O -0.591 -1.015 3.014", "O 2.334 1.888 -1.906", "O 0.798 1.209 2.272", "H -1.991 1.135 -2.640", "H -1.457 2.219 -1.517", "H 0.338 2.047 2.429", "H -2.915 0.522 -0.354", "H -0.606 -2.543 -0.138", "H 2.298 -1.214 1.261", "H 2.241 -1.680 -1.143", "H 1.892 -3.451 0.454", "H -0.426 1.643 -2.652", "H -0.381 -1.588 1.186", "H -1.520 -0.775 3.147", "H -2.440 -0.759 0.624", "H -0.129 -0.158 2.823", "H 2.257 2.839 -1.745", "H 1.675 1.462 -1.270", "H 0.742 1.054 1.267"], "saddle 5": ["N 0.316 0.338 -2.408", "Si 0.578 -0.166 -0.608", "N 1.723 1.041 -0.251", "F 1.253 -1.602 -1.003", "N 1.322 -1.009 1.715", "Si 1.096 -2.737 1.872", "O -2.406 1.891 -0.238", "O -0.899 -0.261 -0.070", "O -1.062 2.866 -2.394", "O -1.769 -0.661 2.394", "H -0.311 -0.319 -2.885", "H 1.182 0.365 -2.958", "H 2.058 1.226 0.688", "H 1.803 1.864 -0.846", "H -1.861 1.047 -0.165", "H -0.154 -3.148 1.194", "H 2.262 -3.397 1.240", "H 1.013 -3.182 3.290", "H -0.130 1.279 -2.481", "H -3.305 1.600 -0.453", "H -1.428 -0.541 1.459", "H 2.287 -0.711 1.880", "H -1.601 2.608 -1.602", "H -0.508 3.602 -2.093", "H -2.172 -1.541 2.401", "H 0.714 -0.453 2.320"], "the products' complex": ["N 0.333 2.241 -0.166", "Si 1.378 0.915 0.248", "N 1.032 1.296 2.168", "F 1.705 0.571 -1.393", "N 0.226 -2.364 -1.536", "Si -1.335 -1.927 -2.181", "O 2.998 1.128 0.633", "O -1.699 -0.875 1.781", "O 0.719 -0.590 0.549", "O -2.393 1.331 0.118", "H 0.399 2.592 -1.120", "H 0.228 3.023 0.477", "H 1.491 0.601 2.764", "H 0.035 1.266 2.401", "H 1.014 -2.264 -2.179", "H -1.776 -2.756 -3.337", "H -1.262 -0.515 -2.621", "H -2.326 -2.081 -1.091", "H -1.466 1.640 -0.031", "H 0.284 -3.292 -1.109", "H -0.801 -0.838 1.366", "H 1.381 2.212 2.466", "H 0.615 -1.199 -0.235", "H -2.280 0.555 0.707", "H 3.593 1.024 -0.123", "H -2.094 -1.693 1.445"], "saddle 6": ["N 0.367 0.225 -2.614", "Si -0.156 -0.577 -0.885", "N -0.312 -2.085 -1.662", "F -1.403 0.513 -0.892", "N -0.763 -1.246 0.793", "Si -2.478 -1.116 1.230", "O 1.243 0.069 -0.258", "O 0.780 0.028 2.322", "O 1.678 2.783 -0.501", "O 0.878 2.725 2.269", "H -0.340 0.096 -3.345", "H 0.514 1.236 -2.526", "H 1.173 2.867 1.346", "H -0.086 -2.259 -2.637", "H -0.096 -0.682 1.620", "H -3.350 -1.512 0.102", "H -2.757 0.277 1.638", "H -2.721 -2.027 2.375", "H 1.244 -0.162 -2.978", "H -0.455 -2.220 0.900", "H 0.856 1.734 2.357", "H -0.613 -2.931 -1.187", "H 1.291 -0.549 2.907", "H 2.622 2.959 -0.634", "H 1.602 1.800 -0.486", "H 1.281 0.054 0.747"]}, "notes_on_the_results": {"doubts": ["For saddle 5: the surface is so flat that the vibrations don't confirm it as a saddle."]}, "run_times": ["search by a learned potential (OrbMol-v2) plus a model of solvation (26 atoms): 891 s on 32 vCPUs (AMD EPYC).", "convergence of saddles, with the descents to their ends, by B3LYP-D4 in C-PCM water, in PySCF, 15 runs (26 atoms): 254 to 747 s each on 8 vCPUs (AMD EPYC, Intel Xeon).", "relaxation of the lowest candidates by B3LYP-D4 in C-PCM water, in PySCF, 6 runs (26 atoms): 339 to 524 s each on 8 vCPUs (AMD EPYC, Intel Xeon).", "vibrations by B3LYP-D4 in C-PCM water, in PySCF, 13 runs (14 to 26 atoms): 147 to 982 s each on 16 vCPUs (AMD EPYC, Intel Xeon).", "search by a learned potential (OrbMol-v2) plus a model of solvation, 2 runs (12 to 14 atoms): 185 to 287 s each on 16 vCPUs (AMD EPYC).", "relaxation of the lowest candidates by B3LYP-D4 in C-PCM water, in PySCF, 5 runs (3 to 14 atoms): 17 to 169 s each on 4 vCPUs (AMD EPYC).", "vibrations by B3LYP-D4 in C-PCM water, in PySCF, 4 runs (3 to 12 atoms): 7 to 235 s each on 4 vCPUs (AMD EPYC, Intel Xeon).", "search by a learned potential (OrbMol-v2) plus a model of solvation, 3 runs (3 to 10 atoms): 10 to 41 s each on 4 vCPUs (AMD EPYC).", "def2-TZVPD single points in PySCF, in four functionals in SMD water, and in ωB97M-V also in C-PCM and a vacuum, 17 runs (3 to 26 atoms): 18 to 990 s each on 4 vCPUs (AMD EPYC)."]}